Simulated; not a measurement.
{"formula": "Ba6RhPtAu2", "space_group": "R3", "property": "orbital make-up of the electronic states", "method": {"name": "r²SCAN, with Löwdin's projections of the states", "program": "our DFT code", "known_error": "In our tests on 61 crystals, our DFT code and VASP agreed within 0.05 eV on a centre and 1 point on a share nine times in ten, but another choice of orbitals often changes a share by 10 to 60% of itself, and typically moves a centre by 0.1 eV, or by 0.3 for an early metal's d and 0.7 for a metal's p."}, "notes": ["Our DFT code projects the states on free atoms' orbitals, made orthogonal by Löwdin's method, and our own script averages over energy, so counts and shares are approximate.", "A shell's centre is the mean energy of the middle 80% of its filled states, over all its element's atoms, and its marks are the means around their 10% and 90% points. Its count includes its share of the bonds, so a formally empty shell has one too.", "Energies are from the Fermi level, and states are counted down to −12 eV, or −17 for Ba 5p. A shell may have gaps between its marks, so its centre is a mean and needn't be a level. Weight in a distant band can pull a mark far out, and the centre too.", "Densities of states are of both spins, and are converged to about 5%, except beside narrow peaks and in dips. Those at the Fermi level are averaged over about 0.1 eV, so beside a steep edge they take in its tail.", "The rest of the states lies in shells that aren't named, such as most elements' outer s, or in no orbital, as between the atoms. Most metals' empty p shells aren't projected on, so their neighbours' counts and shares take in part of that weight.", "The empty d shell of Ba is projected on for the shares, and not for the counts.", "The d shell of Ba is wide enough to take in part of the neighbours' states, so its weight at the Fermi level can be too high.", "These states are calculated without spin–orbit coupling, which would split Au 5d, Ba 5p and Pt 5d."], "values": {"filled_shells": {"Ba 5p": {"electrons_per_atom": 6.0, "centre_eV": -14.05, "lower_mark_eV": -14.3, "upper_mark_eV": -13.9}, "Rh 4d": {"electrons_per_atom": 9.1, "centre_eV": -1.56, "lower_mark_eV": -1.7, "upper_mark_eV": -1.3}, "Pt 5d": {"electrons_per_atom": 9.5, "centre_eV": -2.71, "lower_mark_eV": -2.8, "upper_mark_eV": -2.6}, "Au 5d": {"electrons_per_atom": 9.9, "centre_eV": -4.69, "lower_mark_eV": -4.8, "upper_mark_eV": -4.6}}, "states_at_the_fermi_level_per_eV_per_atom": 0.69, "mean_states_per_eV_per_atom_in_ranges_from_the_fermi_level": {"−1.5 to 0 eV": 0.68, "−0.3 to 0 eV": 0.69, "0 to 0.3 eV": 0.53, "0 to 1.5 eV": 0.95}, "shares_at_the_fermi_level_percent": {"Ba 5d": 60, "Rh 4d": 3, "Pt 5d": 1, "Au 5d": 1, "the rest": 35}, "states_at_the_fermi_level_per_eV_per_atom_of_its_element": {"Ba 5d": 0.69, "Rh 4d": 0.2, "Pt 5d": 0.086, "Au 5d": 0.024}}, "structure": {"cell": {"a": 7.957, "c": 22.248}, "sites": [["Ba", "9b", 0.0002, 0.3646, 0], ["Ba", "9b", 0.0091, 0.6403, 0.4981], ["Rh", "3a", 0, 0, 0.7443], ["Pt", "3a", 0, 0, 0.2453], ["Au", "3a", 0, 0, 0.4287], ["Au", "3a", 0, 0, 0.9289]], "relaxed_in": "r²SCAN", "starting_structure": "a calculated one from the Alexandria database"}, "ground_state": {"method": "r²SCAN", "program": "our DFT code", "energy_above_hull_meV_per_atom": 46, "magnetic_order": "none"}, "notes_on_the_results": {"notes": ["Within 1.5 eV of the Fermi level the density of states, per eV and atom and averaged over about 0.1 eV, is highest (2.00) at the lower end of that range. Within 1.5 eV of the Fermi level it is lowest (0.022) at −0.90 eV."]}, "run_times": {"this_property": ["Our DFT code, r²SCAN single point with density of states, 2 runs (10 atoms, 6×6×6 k-mesh, 10×10×10 k-mesh for the density of states): 79 s to 2.0 min each on 16 vCPUs (AMD EPYC).", "Of these, the runs added for the analysis of the shells (methods run: r²SCAN) used 21 vCPU-minutes.", "Of these, the runs added for the analysis of the Fermi level (methods run: r²SCAN) used 32 vCPU-minutes.", "A calculation may also rest on runs that weren't added for it."]}}